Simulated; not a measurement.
{"formula": "Hf2Cu", "space_group": "I4/mmm", "property": "relaxed structure and ground state", "method": {"name": "LDA", "program": "dft", "in_general": "The crystal is relaxed with density functional theory in a plane-wave PAW code, using LDA, the local density approximation, with spin. DFT starts from a learned potential's guess (PET-MAD or PET-OMat) where that lies near the starting structure, and from the starting structure too where the guess goes far. A few collinear magnetic orders are tried wherever a moment survives, and the relaxation keeps the starting symmetry unless such an order lowers it. All this is at 0 K, for perfectly ordered crystals, without zero-point energy, spin–orbit coupling, a Hubbard U or long-range dispersion forces.", "caveats": ["Its PAW files were made for PBE, and in tests two programs' LDA formation energies typically differed by 0.01 eV per atom, and by 0.02 in oxides."]}, "structure": {"cell": {"a": 3.107, "c": 10.853}, "sites": [["Hf", "4e", 0, 0, 0.3446], ["Cu", "2a", 0, 0, 0]], "relaxed_in": "LDA", "starting_structure": "a measured one from the Crystallography Open Database", "before_relaxation": {"space_group": "I4/mmm", "cell": {"a": 3.17, "c": 11.133}, "sites": [["Hf", "4e", 0, 0, 0.34], ["Cu", "2a", 0, 0, 0]]}}, "values": {"volume_Å3_per_atom": 17.46, "density_g_per_cm3": 13.33, "formation_energy_eV_per_atom": -0.158, "band_gap_eV": 0.0, "magnetic_order": "none"}, "measured": ["Measured at an unlisted temperature: a = 3.170 Å and c = 11.133 Å (Transactions of the Metallurgical Society of AIME 224, 195, 1962; COD 1524980). The relaxed volume is 6.3% smaller. In the measured cell, the relaxed fractional coordinates put every atom within 0.06 Å of its measured place."], "notes_on_the_results": {"notes": ["Relaxed Hf₂Cu: space group I4/mmm, 3 atoms in the primitive cell, 17.46 Å³ per atom, 13.33 g/cm³", "Neighbours: Hf has 4 Cu at 2.77 Å and 9 Hf (4 at 3.01, 4 at 3.11 and 1 at 3.37 Å). Cu has 8 Hf at 2.77 Å and 4 Cu at 3.11 Å [distorted cuboctahedron].", "Formation energy: −0.158 eV per atom, from hcp Hf (space group P6_3/mmc) and fcc Cu (space group Fm-3m).", "Magnetism: no moments. No lower state came from starting with parallel spins.", "Band gap (LDA): none, so it is a metal. The density of states at the Fermi level, averaged over about 0.1 eV, is 0.47 per eV per atom."]}, "run_times": {"this_calculation": ["LDA single point, 4 runs (3 atoms): from 1 s (576 k-points, light settings) to 5 s (576 k-points, spin-polarised, light settings) on 4 vCPUs, summing to 11 s.", "LDA relaxation, 2 runs (3 atoms): 11 s (800 k-points, 6 steps) and 51 s (3,969 k-points, 5 steps) on 4 vCPUs.", "LDA single point with band energies (3 atoms, 972 k-points, bands at 346 k-points): 8 s on 4 vCPUs (AMD EPYC).", "Together these used 5.4 vCPU-minutes."]}}